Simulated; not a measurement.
{"formula": "Zr2WAl3", "space_group": "R-3m", "property": "relaxed structure and formation energy", "method": {"name": "r²SCAN", "program": "dft", "known_error": "On alloys and other crystals with few anions or none in our tests, it missed measured formation enthalpies by 0.05 eV per atom and volumes by 1.5% on average. Its competing phases and elements may have used any of our builds. Put on one zero, their energies agreed within 0.13 meV per atom in nine of ten, but about one magnetic run in fifty ended in another state."}, "notes": ["A learned potential took the relaxation's first steps, and DFT finished it. No distortion of lower symmetry was looked for, except any that an order of spins or orbitals brings, so the crystal may be unstable against one.", "The values with spin–orbit coupling rest on a further run, with no atom moved. All the others leave it out.", "The hull is built from a list of measured and predicted phases of these elements, in the same method. Most of those were relaxed by a learned potential and then loosely by DFT, which in a few left the potential's cell as it was.", "In our tests the cohesive energies of 22 transition metals missed by 0.4 eV per atom on average, and a compound carries its elements' errors in proportion.", "The states at the Fermi level are averaged over about 0.1 eV.", "The formation energy is relative to ω-Zr (lower in r²SCAN than its usual form), bcc W and fcc Al.", "Our list of phases has no other structure of this formula, so none was compared."], "structure": {"cell": {"a": 5.317, "c": 13.144}, "sites": [["Zr", "6c", 0, 0, 0.3714], ["W", "3a", 0, 0, 0], ["Al", "9d", 0.5, 0, 0.5]], "relaxed_in": "r²SCAN", "before_relaxation": {"source": "a guess, made by putting other elements into a known structure and scaling its cell", "space_group": "R-3m", "cell": {"a": 5.334, "c": 13.212}, "sites": [["Zr", "6c", 0, 0, 0.371], ["W", "3a", 0, 0, 0], ["Al", "9d", 0.5, 0, 0.5]]}}, "values": {"formation_energy_eV_per_atom": -0.428, "energy_above_hull_meV_per_atom": 61, "cohesive_energy_eV_per_atom": 5.45, "band_gap_eV": 0.0, "states_at_fermi_level_per_eV_per_atom": 0.68, "unenhanced_sommerfeld_coefficient_mJ_per_K2_per_mol_of_atoms": 1.61, "density_g_per_cm3": 6.92, "volume_Å3_per_atom": 17.88, "magnetic_order": "none", "formation_energy_with_spin_orbit_eV_per_atom": -0.424, "band_gap_with_spin_orbit_eV": 0.0, "states_at_fermi_level_with_spin_orbit_per_eV_per_atom": 0.69, "dimensions_of_bonding": 3, "is_polar": false, "nearest_neighbours_Å": {"Al–Al": 2.66, "W–Al": 2.67, "Zr–Al": 3.1}, "neighbours": {"Zr": "9 Al (3 at 3.10 and 6 at 3.15 Å), 3 W at 3.11 Å and 4 Zr (3 at 3.23 and 1 at 3.38 Å)", "W": "6 Al at 2.67 Å and 6 Zr at 3.11 Å [icosahedron]", "Al": "4 Al at 2.66 Å, 2 W at 2.67 Å and 6 Zr (2 at 3.10 and 4 at 3.15 Å) [icosahedron]"}, "lowest_mixture_of_other_formulas": [{"formula": "ZrAl2", "space_group": "P6_3/mmc", "share_of_atoms": 0.75, "formation_energy_eV_per_atom": -0.607, "structure_is_from": "the Materials Project"}, {"formula": "ZrW2", "space_group": "Fd-3m", "share_of_atoms": 0.25, "formation_energy_eV_per_atom": -0.135, "structure_is_from": "the Materials Project"}], "energy_above_that_mixture_meV_per_atom": 61}, "notes_on_the_results": {"notes": ["No lower state came from starting with parallel or opposed spins."]}, "run_times": {"relaxation_and_ground_state": ["The learned potential PET-MAD, first guess at the structure, which DFT may not use (6 atoms): 7 s on 4 vCPUs (AMD EPYC).", "r²SCAN single point, 10 runs: from 6 s (6 atoms, 7×7×7 k-mesh, light settings) to 16 s (12 atoms, 200 k-points, spin-polarised, light settings) on 4 vCPUs (AMD EPYC), summing to 95 s.", "r²SCAN single point, 2 runs (12 atoms, 200 k-points, spin-polarised, light settings): 8 to 13 s each on 16 vCPUs (AMD EPYC).", "r²SCAN relaxation (6 atoms, 7×7×7 k-mesh, 6 steps): 7 s on 4 vCPUs (AMD EPYC).", "r²SCAN single point with band energies (6 atoms, 432 k-points, bands at 209 k-points): 12 s on 4 vCPUs (AMD EPYC).", "r²SCAN single point with density of states (6 atoms, 6×6×6 k-mesh, 12×12×12 k-mesh for the density of states): 11 s on 4 vCPUs (AMD EPYC).", "r²SCAN+SOC single point with density of states (6 atoms, 6×6×6 k-mesh, 12×12×12 k-mesh for the density of states): 7 s on 16 vCPUs (AMD EPYC).", "Together these used 16 vCPU-minutes."]}}